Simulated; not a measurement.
{"formula": "Y3SbO7", "space_group": "Cmcm", "property": "a calculation that gave no result", "of": {"calculation": "a search for hops in a learned potential", "settings": {"ion": "O", "by": "interstitial"}}, "method": {"name": "a search for hops in a learned potential, for the crystal as relaxed in r²SCAN", "program": "UPET 0.3.1, and the DFT code"}, "notes": ["The remaining notes are on the crystal's structure and ground state.", "The gap in r²SCAN is typically 20 to 30% too narrow, by our tests."], "caution": "The crystal's structure or ground state is in some doubt; see the notes after the results.", "structure": {"cell": {"a": 7.422, "b": 10.495, "c": 7.462}, "sites": [["Y", "4a", 0, 0, 0], ["Y", "8g", 0.2343, 0.2656, 0.25], ["Sb", "4b", 0, 0.5, 0], ["O", "4c", 0, 0.1376, 0.25], ["O", "4c", 0, 0.4322, 0.25], ["O", "4c", 0, 0.8703, 0.25], ["O", "16h", 0.1959, 0.3755, 0.5299]], "relaxed_in": "r²SCAN", "starting_structure": "a calculated one from the Materials Project"}, "ground_state": {"method": "r²SCAN", "program": "dft", "energy_above_hull_meV_per_atom": 0, "magnetic_order": "none"}, "notes_on_the_results": {"notes": ["No barrier is given for interstitial O, since the learned potential PET-MAD lets the extra O bond to another, as a neutral atom would and an ion wouldn't, so it may have missed the ion's own hops. So DFT had no sound path to calculate. The search ran in the learned potential PET-MAD, in a supercell of 88 atoms that repeats every 10.5 Å, with the crystal's lattice held. The interstitial and its saddles were then relaxed again in a cell of 176 atoms (12.9 Å), whose energies are given. The potential has no notion of charge. The interstitial can rest in several forms. Form A is a pair of O atoms 1.47 Å apart that share one O1 site. Form B, which is 0.26 eV higher, is at (0.50, 0.29, 0.14), with 1 O at 1.46 Å. Form C, which is 0.51 eV higher, is at (0.21, 0.13, 0.51), with 1 O at 1.44 Å. Form D, which is 0.51 eV higher, is at (0.39, 0.14, 0.07), with 1 Sb at 2.01 Å and 1 O at 1.44 Å. Form E, which is 0.64 eV higher, is at (0.14, 0.06, 0.75), with 1 O at 1.45 Å. Energies are counted from the interstitial's lowest form. The interstitial's lowest hops are one from form B to form B, in which 2 atoms move together, by 1.21 and 1.21 Å, with its saddle at 0.36 eV; one from form B to form E, in which 2 atoms move together, by 1.29 and 1.21 Å, at 0.64 eV; one from form A to form E, in which 3 atoms move, but not in step, by 3.02, 1.29 and 0.78 Å, at 0.64 eV; one from form E to form E, in which 2 atoms move together, by 1.29 and 1.29 Å, at 0.91 eV; one from form B to form C, of 2.38 Å, at 1.05 eV. Of 76 candidate hops, 13 were followed to a saddle. As the potential relaxes them, without DFT, the hops that it followed to a saddle cross the crystal along c at 0.64 eV. That figure doesn't count as a value. Every barrier, place, length and energy here, but the perfect crystal's, comes from structures that the learned potential relaxed and DFT didn't. In the supercell the potential has 0.64 eV for the saddle that limits its own easiest path, and on the same structures, with no atom moved, a second potential, PET-OMat, has 0.65 eV.", "The remaining notes are on the crystal's structure and ground state.", "Learned potentials relaxed some other structures of this formula and put them higher, and DFT didn't calculate them, so one may still be lower."]}, "run_times": {"this_calculation": ["The learned potential PET-MAD, relaxations and nudged elastic bands for an interstitial's hops, then single points of the smaller cell in PET-OMat (89 atoms, at least 13 paths, minima and saddles relaxed again with 177 atoms): 4.2 h on 16 vCPUs (Intel Xeon)."]}}